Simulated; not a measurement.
{"film": "Co", "face": "Co(0001)", "precursor": "CoCp(CO)2", "co_reactants": ["(CH3)3CNH2"], "abbreviations": {"CpH": "cyclopentadiene, C5H6", "Cp": "cyclopentadienyl, C5H5"}, "about": "A calculated cycle of thermal atomic layer deposition (ALD), in growth on one face of the film itself, so it says nothing of nucleation on another material. Its values are calculated, and use a measurement only where they say so. The precursor and the process may never have been tried, and volatility wasn't calculated. * marks an adsorbed species, (g) a gas and (s) a solid. Formulas show which atoms are joined, and no multiple bonds.", "caveat": "In rev-vdW-DF2's tests of this slab with Cl, CO and an adatom, a finer k-mesh than the energies' moved an energy of adsorption by up to 0.02 eV (1.2%), a wider cell (where the site was the same) by 0.01 eV (0.7%), and more held layers by 0.02 eV (0.9%), where the percentages are of those energies' mean size. r²SCAN+rVV10 makes the clean slab a stronger magnet than rev-vdW-DF2 does (1.80 μB an atom against 1.67), and can stand apart on it: counted from CH₄ and H₂, it puts a C atom 0.67 eV higher, against at most 0.13 on the pure metals without spin.", "series": ["Thermal ALD on Co(0001) with (CH3)3CNH2, in which the metal's precursor changes", "Thermal ALD on Co(0001) from CoCp(CO)2, in which the co-reactant changes", "Thermal ALD from CoCp(CO)2 and (CH3)3CNH2, in which the film or its face changes"], "conditions": "CoCp(CO)2 at 10 Pa for 2 s, then (CH3)3CNH2 at 100 Pa for 10 s, each followed by 5 s in vacuum.", "method": {"slab": "The slab was cut from the crystal at rev-vdW-DF2's lattice (a = 2.478, c = 4.003 Å), and is 6.0 Å thick, with its lowest 50% of atoms held. It's a magnet in rev-vdW-DF2, with up to 1.7 μB on an atom, and the learned potentials that proposed its structures take no spin.", "dft": "Plane-wave PAW DFT in our DFT code. Each adsorbed fragment and each step was calculated alone on a slab about 11 to 14 Å wide. Learned potentials proposed poses and paths, and rev-vdW-DF2 gave the structures and the adsorbates' harmonic vibrations. r²SCAN+rVV10, optB88-vdW and RPBE are single points on those. optB88-vdW is close kin to rev-vdW-DF2, so their agreement shows little. RPBE has no dispersion, and can leave a molecule unbound on those structures, which acts as a false barrier to its landing, so its kinetics means little for bulky precursors.", "network": "The steps were listed by rule: the loss of each ligand, the scissions of small fragments, chosen transfers of H and of ligands, and the ways to volatile products. A step outside that list may be faster. A metal complex or silane that any of our cycles doses is taken only in the pose in which it lands, even where a step makes it on the face. Some have a form that is lower by 0.2 to about 2 eV, so such a step can be far too slow. A larger ligand breaks down only by the one or two routes that a rough search with the learned potential PET-MAD found easiest, and takes H in one order. That choice matters: for one Ru precursor, adding other cycles' carbon fragments cut the growth 7 to 600 times, and the precursor's own deposition thousands of times.", "rates": "Harmonic transition-state theory, on the adsorbates' own modes less a saddle's lowest, with those under 50 cm⁻¹ raised to that, and ideal gases with their full entropy. There's no tunnelling, and equivalent paths count once. Diffusion and a molecule's landing in its adsorbed state are assumed to have no barrier. An atom joins or leaves a solid, with no barrier, as a bare adatom. On a flat face a lone one usually lies well above the solid, so the last ligand may leave more easily at a real step or island. A metal atom can also do so with one of the face's O, as at a kink, and in a further run with one halogen. Either can give etching, which may or may not be real. Where DFT's layers of a compound film's own elements, or of Al or Zn, gather into islands, atoms also pass straight between those and the solids, which can speed etching as well as growth, though a step's values are a lone adatom's. Other atoms first have to leave theirs.", "simulation": "Our own mean-field rate equations, with 15 sites a nm² and nothing fitted to measurements, ran from the clean face for up to 100 cycles. Residues can go on building up for thousands, so even a growth that isn't marked as still changing may later fall, or stop. By-products never return, one with a metal, Si or B but no C or H leaves no faster than its vapour pressure in that functional allows (where it isn't also a reactant, and the calculated solids and 100 Pa of O2 can make it up; RPBE's is often many powers of ten above the others', and can give false etching), and the face keeps its structure. In a cycle, residues stay on top and block the face, and a solid that their chemical potentials favour is only noted. The precursor was also run by itself, on the steps that all its cycles on this face share, and once more with its metal's carbides, nitrides, oxides and phosphides free to grow and one atomic layer of the film within reach. Any carbon of its own can also become graphite, with no barrier, in a third such run, and in no other. In those three its own O, and its N except on a nitride, are crowded as its other fragments are. No other solid has a surface of its own, so the model can miss the growth of an oxide that ends a real window. The cycles ended sooner only where they repeated exactly, or were very slow to integrate. Any others are marked as still changing if their deposit varied by over 5% plus 0.005 atoms a nm² in the last 30, unless they swing. A swing's mean can depend on the time steps. Bare foreign adatoms that are under 1e-20 a site name no solid, unless the face also holds islands of them, or bare carbon chains.", "crowding": "A fragment's binding weakens as in DFT's layers of it, or of one with the same two or more atoms other than H, and steeply beyond the densest, which a small cell can make too sharp for a large ligand. Any other, and NH3, is raised by the layer's spreading pressure times its van der Waals footprint, and if it's volatile by at most its binding. Any attraction in DFT's layers is left out, unless single atoms gather into islands. A gas with a calculated vapour pressure counts as volatile above 1e-4 Pa, a sharp switch that can itself start or stop the growth. Only this cycle's own layers lend their curves, so another cycle on this face may crowd the same fragment differently. A molecule that may lie on top of the layer takes almost no room, so one that evaporates slowly can pile up past a layer. A metal complex's saddle is raised as its reactants are, and any other by the mean of its two sides. There are no hydrogen bonds between unlike species, so NH3 and H2O are hindered too much. In 5678 of our rev-vdW-DF2 calculations of a fragment or a saddle in a layer of another, made after this rule was chosen, the mean rise was 0.52 eV, and 0.80 eV by this rule, whose mean error was 0.50 eV (77% of the rises' mean size). 40% of those layers were of O, CO, Cl or F, and 75% on pure metals. A full layer can jam, since a step's products need their whole size in it, which can give a false lack of growth. Growth can be very sensitive to those sizes: making one residue 7% smaller cut one cycle's a hundredfold, and giving fragments that differ only in H their own sizes, in place of one, moved some onsets by over 200 K, in several functionals alike. The model also assumes that H crowds only H, that bare metal atoms crowd only each other, that a co-reactant's own O, N, halogen, Si, B, Al or Zn species crowd only each other (but for O beside a halide or oxide precursor), and that all the rest crowd each other. In DFT's layers those groups do crowd each other. The assumption stands in for a real layer's defects and for reactions on top of it, so the groups' amounts can add up to more than a real face holds. One further run has a single group. Where a layer was calculated in two cells, and its lone fragment binds more strongly in the wider one than in the narrower, that gain is left out, as is any smaller repulsion."}, "checks_against_measurements": ["This model missed our pass mark against published processes (70% of each outcome right, and temperatures within 50 K, better than guessing their median and 75% in order). So did an earlier version, whose cases guided its changes. It ran at its own doses, on flat faces, and is fitted to no case, but wasn't built blind to any. Growth counted, self-limited or not, at any temperature that the paper tried, unless one foreign solid stayed favoured. The figures are rev-vdW-DF2's. Its new cases are too few for a pass. Of 6 processes that grew the metal, it grew it in 3, but all of those are just old cases with one more dose. In 6 that grew an oxide or a nitride, it grew no metal, but nothing else either. For 7 precursors, its temperatures of decomposition were a mean 219 K from the published ones (42% of the absolute temperature; +162 K with its sign), or 120 K (23%; +40 K) if their carbon can become graphite, against 85 K for guessing their median. Many of the published ones are only upper bounds, and one is disputed. On the old cases, which are no test of the changes, it grew the metal in 19 of the 24 that did (RPBE in 4, and rev-vdW-DF2 in 2 if every adsorbate crowds every other), and wrongly in 3 of the 11 that didn't. It was off by 78 K (16%; +58 K) in 18 lowest reported temperatures of growth, against 47 K for guessing, and by 267 K (50%; +255 K) in 8 of decomposition, or 126 K (24%; +37 K) with graphite, against 86 K. Temperatures outside 50 to 650 °C count as those ends, and without graphite 9 of the 15 precursors didn't decompose below 650 °C. Most of the processes that grew the metal burn the ligands of Ru, Rh or Ir, and none confirms the model's growth from a chloride, or of a silicide or an aluminide.", "The model also missed our pass mark on published processes for Co, Cu, Ni, Pt, W and four nitrides, with no silicide or aluminide among them. They were listed beforehand, but the model was then changed after runs on closely related cycles, and a few weren't calculated. In rev-vdW-DF2 it grew the metal in 13 of 15 that did (7 if every adsorbate crowds every other, and 4 in RPBE), though two of those were only a Cu precursor's own decomposition. The count stayed at 13 until more of nitrogen's steps were added, which made it 14, but that came after these results had been seen, so the gain is no test. It grew the metal in just 2 of 12 more that had been set aside as poorer tests. It grew a conducting nitride in 2 of 10 that did, and only from 450 °C. Of 28 that gave an oxide, another nitride or nothing, it wrongly grew the conductor in 11 (4 with that crowding), and nothing in 14. With O₂ or O₃ as the only co-reactant, all 12 processes of Co, Cu, Ni and W really gave oxides, but it gave the metal in 7. It was off by a mean 122 K (23% of the absolute temperature; +89 K with its sign) in 11 lowest reported temperatures of growth, most of all on the nitrides, against 79 K for guessing their median. In 11 temperatures of decomposition, many only bounds and none on Cu or Ni, it was off by 264 K (51%; +264 K), or 135 K (26%; +84 K) with graphite, against 66 K. Those figures count as 650 °C the 2 that didn't grow below that, and the 7 that didn't decompose (1 with graphite).", "Against the tabulated enthalpies of 26 whole reactions of 12 precursors (halides, carbonyls and RuO₄), for each molecule of precursor, the mean absolute error was 1.57 eV (47% of the mean size) in rev-vdW-DF2, 1.59 (47%) in r²SCAN+rVV10, 1.94 (57%) in optB88-vdW and 1.76 (52%) in RPBE. Every one was too far uphill in every method, so the methods' spread doesn't show this error. VASP repeated three of them in all but RPBE, and was a further 0.05 to 0.36 eV uphill (2% to 13% of the error). In rev-vdW-DF2, 93 differences between them of over 0.3 eV (5.1 on average) were 15% off, and 95% had the right sign. So rev-vdW-DF2 missed our pass mark (0.5 eV and 15%). For 3 that burn two precursors' ligands, the mean absolute error was 5.53 eV (8.9% of the mean size) in rev-vdW-DF2, 4.46 (7.1%) in r²SCAN+rVV10, 5.67 (9.1%) in optB88-vdW and 4.88 (7.8%) in RPBE. So rev-vdW-DF2 missed our pass mark (the same).", "Against 15 barriers of small molecules on Ru, Rh, Ir and NiAl, derived from measurements (three are those of functionals that match molecular beams, one of them RPBE), the mean absolute error was 0.41 eV (46% of the mean size) in rev-vdW-DF2, 0.50 (55%) in r²SCAN+rVV10, 0.35 (39%) in optB88-vdW and 0.16 (18%) in RPBE. On average rev-vdW-DF2 put the 7 from the gas 0.56 eV (77%) too low, the 5 splittings on the surface 0.29 eV (31%) too low and the 3 recombinations 0.28 eV (22%) too high. In rev-vdW-DF2, 29 differences between them of over 0.2 eV (0.87 on average) were 58% off, and 86% had the right sign. So rev-vdW-DF2 missed our pass mark (0.2 eV and 25%, with differences under 50% off and 85% right in sign). RPBE met it. Trends between faces are barely tested. No measured case had a halogen, a precursor or a large ligand, or was on Mo or a silicide.", "Against 9 binding energies of H, O and small molecules on Ru, Rh and Ir, derived from measurements, the mean absolute error was 0.33 eV (29% of the mean size) in rev-vdW-DF2, 0.49 (43%) in r²SCAN+rVV10, 0.33 (29%) in optB88-vdW and 0.29 (25%) in RPBE. In rev-vdW-DF2, all of them were too strong. RPBE's error is mostly that of NH₃ and two alkanes, which it binds too weakly or not at all. In rev-vdW-DF2, 7 differences between them of over 0.2 eV (0.61 on average) were 25% off, and 100% had the right sign. So rev-vdW-DF2 missed our pass mark (0.2 eV and 25%, with differences under 50% off and 85% right in sign). Trends between faces are barely tested. No measured case had a halogen, a precursor or a large ligand, or was on Mo or a compound."], "this_network": {"fragments": 105, "steps": {"with a saddle": 155, "with no saddle on their lowest proposed path": 2, "with an estimated top": 4, "left out for want of a value": 1}, "layers": 18, "left_out": ["CH3NH2* → CH3* + NH2*"]}, "how_steps_are_given": "Each functional's list is the reaction energy and the barrier (electronic, in eV), and log10 of the rate constant per second at 200, 300 and 400 °C. All are for the bare face, and count from reactants that lie apart, so crowding changes them. A rate is the constant times each reactant's coverage, and a landing's is for one site at its dose's pressure. The bonds and the prefactor are rev-vdW-DF2's, and the prefactor goes with the electronic barrier at 300 °C. The lists of fastest steps rank only scissions, chosen transfers and desorption, and not additions or most other reverse steps, which may be faster.", "cycle": {"simulation": "rev-vdW-DF2's at 400 °C", "outcome": "no growth of Co, with solid C favoured", "route": "A closed route for one unit of film, which doesn't run at any useful rate. It's pieced together from the commonest steps in any of that simulation's cycles, with a preference for taking up a co-reactant and for ordinary by-products. It builds more of a large ligand than it takes up, by running that ligand's breakdown backwards. That is unlikely to be real, as the listed steps can make few other large molecules.", "net": {"reaction": "CoCp(CO)2(g) + 5/14 (CH3)3CNH2(g) → Co(s) + 15/14 CpH(g) + 5/14 CH3C(CH2)NH2(g) + 2 CO(g)", "electronic energy, and free energy at 200, 300 and 400 °C with each gas at 1 bar, in eV": {"rev-vdW-DF2": [2.41, 0.76, 0.44, 0.14], "r²SCAN+rVV10": [2.42, 0.76, 0.45, 0.15], "optB88-vdW": [2.32, 0.66, 0.35, 0.05], "RPBE": [2.06, 0.41, 0.1, -0.21]}, "agreement": "The functionals agree on the sign at 300 °C, where they differ by up to 0.35 eV, or 104% of its mean size.", "by_other_methods": {"about": "Enthalpy at 298 K, partly from measurement. The gases and the solid's free atoms are in each method, in Gaussians, with rev-vdW-DF2's vibrations. The atoms condense by their elements' measured enthalpies of sublimation (CRC Handbook, 2000), and a compound forms from its elements in rev-vdW-DF2. It has no spin–orbit coupling, whose lowering of a heavy atom would put deposition further downhill. No rate or simulation uses it. Against the tabulated enthalpies of 12 reductions of gaseous halides and oxides by H₂, the mean absolute error was 0.46 eV (20% of the mean size) in ωB97M-V, 0.55 (23%) in ωB97M(2) and 0.35 (15%) in CCSD(T). So ωB97M-V missed our pass mark (0.5 eV and 15%). On the 26 reactions by which the slabs' methods were checked, the mean absolute error was 0.72 eV (21% of the mean size) in ωB97M-V, 0.85 (25%) in ωB97M(2) and 0.32 (9.4%) in CCSD(T). On the 3 that burn ligands, the mean absolute error was 1.68 eV (2.7% of the mean size) in ωB97M-V, 1.68 (2.7%) in ωB97M(2) and 0.32 (2.1%) in CCSD(T) (on the 1 that gave a value). No scored case had Rh or Ir. The double hybrid ωB97M(2) can break down on Ni and Co complexes: it gives 4.0 eV for Ni(CO)4 → Ni + 4 CO, over twice CCSD(T)'s 1.9. No scored case had Co.", "enthalpy_at_25_°C_eV": {"ωB97M-V": 0.49, "ωB97M(2)": 3.6}}}, "doses": [{"dose": "CoCp(CO)2", "sum": "CoCp(CO)2(g) + 10/7 CCHCC* → Co(s) + 15/14 CpH(g) + 2 CO(g) + 75/14 C*", "steps": [{"step": "CoCp(CO)2(g) → CoCp(CO)2*", "rev-vdW-DF2": [-2.57, 0.0, 3.8, 3.7, 3.7], "r²SCAN+rVV10": [-2.7, 0.0, 3.8, 3.7, 3.7], "optB88-vdW": [-2.45, 0.0, 3.8, 3.7, 3.7], "RPBE": [-0.46, 0.0, 2.6, 1.9, 1.4]}, {"step": "CoCp(CO)2* → CoCp(CO)* + CO*", "rev-vdW-DF2": [-0.28, 0.16, 11.4, 11.7, 11.9], "r²SCAN+rVV10": [-0.15, 0.21, 10.9, 11.3, 11.5], "optB88-vdW": [-0.33, 0.13, 11.7, 12.0, 12.1], "RPBE": [-0.56, 0.12, 11.9, 12.1, 12.2], "bonds_at_the_saddle": "Co–C 2.24 Å", "log10_prefactor": 13.1}, {"step": "CoCp(CO)* → Co(Cp)* + CO*", "rev-vdW-DF2": [0.2, 0.35, 9.2, 9.9, 10.4], "r²SCAN+rVV10": [0.2, 0.41, 8.5, 9.3, 9.9], "optB88-vdW": [0.16, 0.29, 9.8, 10.4, 10.8], "RPBE": [0.03, 0.27, 10.1, 10.6, 11.0], "bonds_at_the_saddle": "Co–C 2.51 Å", "log10_prefactor": 13.0}, {"step": "Co(Cp)* → Co* + (Cp)*", "rev-vdW-DF2": [0.11, 0.52, 7.3, 8.1, 8.6], "r²SCAN+rVV10": [0.1, 0.55, 7.0, 7.9, 8.5], "optB88-vdW": [0.24, 0.66, 5.8, 6.9, 7.6], "RPBE": [0.72, -0.3, 1.8, 3.3], "bonds_at_the_saddle": "Co–C 2.63 Å", "log10_prefactor": 12.6}, {"step": "CCHCC* → CHC* + C2*", "times": "10/7", "rev-vdW-DF2": [0.23, 1.18, 1.1, 3.3, 4.8], "r²SCAN+rVV10": [0.07, 1.17, 1.2, 3.4, 4.9], "optB88-vdW": [0.24, 1.2, 0.9, 3.1, 4.6], "RPBE": [0.28, 1.25, 0.4, 2.7, 4.3], "bonds_at_the_saddle": "C–C 1.99 Å", "log10_prefactor": 13.7}, {"step": "CHC* → C2* + H*", "times": "9/7", "rev-vdW-DF2": [0.48, 1.22, 1.7, 3.8, 5.3], "r²SCAN+rVV10": [0.34, 1.28, 1.1, 3.3, 4.9], "optB88-vdW": [0.49, 1.25, 1.4, 3.5, 5.1], "RPBE": [0.53, 1.31, 0.8, 3.1, 4.7], "bonds_at_the_saddle": "C–H 1.69 Å", "log10_prefactor": 14.6}, {"step": "C2* → 2 C*", "times": "19/7", "rev-vdW-DF2": [0.29, 1.45, -2.0, 0.7, 2.5], "r²SCAN+rVV10": [1.29, 2.15, -9.4, -5.5, -2.7], "optB88-vdW": [0.31, 1.49, -2.4, 0.3, 2.2], "RPBE": [0.58, 1.64, -4.0, -1.0, 1.1], "bonds_at_the_saddle": "C–C 1.90 Å", "log10_prefactor": 13.4}, {"step": "CHC* + C* → CCHC*", "times": "1/14", "rev-vdW-DF2": [-0.11, 0.97, 2.7, 4.5, 5.8], "r²SCAN+rVV10": [-0.18, 0.95, 3.0, 4.7, 6.0], "optB88-vdW": [-0.13, 0.97, 2.7, 4.5, 5.7], "RPBE": [-0.26, 0.94, 3.0, 4.8, 6.0], "bonds_at_the_saddle": "C–C 2.02 Å", "log10_prefactor": 13.0}, {"step": "CCHC* + CHC* → CCHCCHC*", "times": "1/14", "rev-vdW-DF2": [-0.32, 0.9, 3.4, 5.1, 6.3], "r²SCAN+rVV10": [-0.24, 0.93, 3.1, 4.8, 6.0], "optB88-vdW": [-0.35, 0.89, 3.5, 5.1, 6.3], "RPBE": [-0.33, 0.94, 3.0, 4.7, 6.0], "bonds_at_the_saddle": "C–C 2.08 Å", "log10_prefactor": 13.0}, {"step": "CCHCCHC* + H* → CCHCHCHC*", "times": "1/14", "rev-vdW-DF2": [-0.49, 0.49, 8.0, 8.9, 9.6], "r²SCAN+rVV10": [-0.73, 0.57, 7.1, 8.2, 9.0], "optB88-vdW": [-0.69, 0.51, 7.7, 8.7, 9.4], "RPBE": [-1.01, 0.52, 7.7, 8.7, 9.3], "bonds_at_the_saddle": "C–H 1.63 Å", "log10_prefactor": 13.2}, {"step": "CCHCHCHC* + H* → CHCHCHCHC*", "times": "1/14", "rev-vdW-DF2": [0.33, 0.59, 6.9, 8.0, 8.8], "r²SCAN+rVV10": [0.3, 0.72, 5.5, 6.8, 7.8], "optB88-vdW": [0.4, 0.66, 6.1, 7.4, 8.3], "RPBE": [0.6, 0.86, 4.0, 5.6, 6.8], "bonds_at_the_saddle": "C–H 1.60 Å", "log10_prefactor": 13.2}, {"step": "CHCHCHCHC* + H* → CHCHCHCHCH*", "times": "1/14", "rev-vdW-DF2": [0.18, 0.5, 7.9, 8.9, 9.5], "r²SCAN+rVV10": [-0.11, 0.57, 7.2, 8.3, 9.0], "optB88-vdW": [0.21, 0.53, 7.7, 8.7, 9.4], "RPBE": [0.18, 0.55, 7.5, 8.5, 9.2], "bonds_at_the_saddle": "C–H 1.63 Å", "log10_prefactor": 13.3}, {"step": "CHCHCHCHCH* → (Cp)*", "times": "1/14", "rev-vdW-DF2": [-0.26, 0.53, 7.2, 8.2, 9.0], "r²SCAN+rVV10": [-0.16, 0.78, 4.5, 6.0, 7.1], "optB88-vdW": [-0.36, 0.5, 7.5, 8.5, 9.2], "RPBE": [-0.47, 0.46, 7.8, 8.8, 9.5], "bonds_at_the_saddle": "C–C 2.02 Å", "log10_prefactor": 12.9}, {"step": "(Cp)* + H* → CpH*", "times": "15/14", "rev-vdW-DF2": [0.6, 0.84, 3.9, 5.5, 6.6], "r²SCAN+rVV10": [0.61, 0.91, 3.1, 4.8, 6.0], "optB88-vdW": [0.55, 0.88, 3.5, 5.1, 6.3], "RPBE": [0.48, 0.85, 3.7, 5.3, 6.5], "bonds_at_the_saddle": "C–H 1.42 Å", "log10_prefactor": 12.8}, {"step": "CpH* → CpH(g)", "times": "15/14", "rev-vdW-DF2": [1.7, 1.7, -0.3, 2.8, 4.9], "r²SCAN+rVV10": [1.83, 1.83, -1.7, 1.6, 3.9], "optB88-vdW": [1.56, 1.56, 1.2, 4.0, 6.0], "RPBE": [0.16, 0.16, 13.0, 13.1, 13.1], "log10_prefactor": 17.7}, {"step": "CO* → CO(g)", "times": "2", "rev-vdW-DF2": [1.79, 1.79, -2.8, 0.4, 2.6], "r²SCAN+rVV10": [1.69, 1.69, -1.8, 1.2, 3.3], "optB88-vdW": [1.71, 1.71, -2.0, 1.0, 3.2], "RPBE": [1.22, 1.22, 3.2, 5.3, 6.8], "log10_prefactor": 16.1}, {"step": "Co* → Co(s)", "reaction_energy_eV": {"rev-vdW-DF2": -1.03, "r²SCAN+rVV10": -0.95, "optB88-vdW": -0.98, "RPBE": -0.94}}]}, {"dose": "(CH3)3CNH2", "sum": "5/14 (CH3)3CNH2(g) + 75/14 C* → 5/14 CH3C(CH2)NH2(g) + 10/7 CCHCC*", "steps": [{"step": "(CH3)3CNH2(g) → (CH3)3CNH2*", "times": "5/14", "rev-vdW-DF2": [-1.14, 0.0, 5.0, 4.9, 4.9], "r²SCAN+rVV10": [-1.28, 0.0, 5.0, 4.9, 4.9], "optB88-vdW": [-1.21, 0.0, 5.0, 4.9, 4.9], "RPBE": [-0.12, 0.0, 1.3, 1.3, 1.3]}, {"step": "(CH3)3CNH2* → CH3C(CH2)(CH3)NH2* + H*", "times": "5/14", "rev-vdW-DF2": [0.1, 0.83, 5.0, 6.2, 7.2], "r²SCAN+rVV10": [0.05, 0.93, 3.9, 5.4, 6.4], "optB88-vdW": [0.23, 0.94, 3.8, 5.3, 6.4], "RPBE": [0.54, 1.17, 1.4, 3.3, 4.7], "bonds_at_the_saddle": "C–H 1.58 Å", "log10_prefactor": 13.6}, {"step": "CH3C(CH2)(CH3)NH2* → CH3C(CH)(CH3)NH2* + H*", "times": "5/14", "rev-vdW-DF2": [-0.27, 0.39, 10.2, 10.7, 11.1], "r²SCAN+rVV10": [-0.14, 0.55, 8.5, 9.3, 9.9], "optB88-vdW": [-0.2, 0.46, 9.4, 10.1, 10.6], "RPBE": [-0.13, 0.52, 8.8, 9.5, 10.1], "bonds_at_the_saddle": "C–H 1.61 Å", "log10_prefactor": 14.2}, {"step": "CH3C(CH)(CH3)NH2* → CH3C(C)(CH3)NH2* + H*", "times": "5/14", "rev-vdW-DF2": [-0.26, 0.28, 11.1, 11.5, 11.8], "r²SCAN+rVV10": [-0.13, 0.49, 8.8, 9.6, 10.2], "optB88-vdW": [-0.23, 0.31, 10.8, 11.2, 11.5], "RPBE": [-0.2, 0.38, 10.0, 10.6, 11.0], "bonds_at_the_saddle": "C–H 1.62 Å", "log10_prefactor": 14.0}, {"step": "CH3C(C)(CH3)NH2* → CH3C(C)(CH2)NH2* + H*", "times": "5/14", "rev-vdW-DF2": [0.3, 1.18, 1.5, 3.4, 4.8], "r²SCAN+rVV10": [0.29, 1.27, 0.5, 2.6, 4.1], "optB88-vdW": [0.44, 1.29, 0.4, 2.5, 4.0], "RPBE": [0.67, 1.43, -1.1, 1.2, 2.9], "bonds_at_the_saddle": "C–H 1.61 Å", "log10_prefactor": 13.8}, {"step": "CH3C(C)(CH2)NH2* → CH3C(CH2)NH2* + C*", "times": "5/14", "rev-vdW-DF2": [0.03, 0.58, 7.0, 8.0, 8.7], "r²SCAN+rVV10": [0.23, 0.75, 5.2, 6.5, 7.4], "optB88-vdW": [0.04, 0.62, 6.5, 7.6, 8.4], "RPBE": [0.18, 0.76, 5.0, 6.4, 7.3], "bonds_at_the_saddle": "C–C 2.01 Å", "log10_prefactor": 13.1}, {"step": "CH3C(CH2)NH2* → CH3C(CH2)NH2(g)", "times": "5/14", "rev-vdW-DF2": [1.53, 1.53, 2.5, 5.3, 7.2], "r²SCAN+rVV10": [1.63, 1.63, 1.5, 4.5, 6.5], "optB88-vdW": [1.43, 1.43, 3.6, 6.2, 8.0], "RPBE": [0.12, 0.12, 13.0, 13.1, 13.1], "log10_prefactor": 18.8}, {"step": "2 C* → C2*", "times": "20/7", "rev-vdW-DF2": [-0.29, 1.16, 1.1, 3.2, 4.8], "r²SCAN+rVV10": [-1.29, 0.87, 4.3, 5.9, 7.0], "optB88-vdW": [-0.31, 1.18, 0.9, 3.1, 4.6], "RPBE": [-0.58, 1.06, 2.2, 4.2, 5.5], "bonds_at_the_saddle": "C–C 1.90 Å", "log10_prefactor": 13.5}, {"step": "C2* + H* → CHC*", "times": "10/7", "rev-vdW-DF2": [-0.48, 0.74, 5.9, 7.3, 8.3], "r²SCAN+rVV10": [-0.34, 0.94, 3.8, 5.6, 6.8], "optB88-vdW": [-0.49, 0.76, 5.7, 7.1, 8.1], "RPBE": [-0.53, 0.78, 5.5, 7.0, 8.0], "bonds_at_the_saddle": "C–H 1.69 Å", "log10_prefactor": 13.9}, {"step": "CHC* + C2* → CCHCC*", "times": "10/7", "rev-vdW-DF2": [-0.23, 0.95, 2.9, 4.7, 5.9], "r²SCAN+rVV10": [-0.07, 1.1, 1.3, 3.3, 4.8], "optB88-vdW": [-0.24, 0.97, 2.7, 4.5, 5.8], "RPBE": [-0.28, 0.98, 2.6, 4.4, 5.7], "bonds_at_the_saddle": "C–C 1.99 Å", "log10_prefactor": 13.0}]}]}, "competing_reactions": {"fastest_steps_of_each_reactant_and_ligand": {"CoCp(CO)2*": [{"step": "CoCp(CO)2* → CoCp(CO)* + CO*", "values": "as above"}, {"step": "CoCp(CO)2* → Co(cyclo[CCHCHCHCH])(CO)2* + H*", "rev-vdW-DF2": [-0.09, 0.84, 5.9, 7.3, 8.2], "r²SCAN+rVV10": [-0.01, 0.93, 5.1, 6.5, 7.6], "optB88-vdW": [0.01, 0.95, 4.8, 6.3, 7.4], "RPBE": [0.47, 1.12, 3.0, 4.9, 6.1], "bonds_at_the_saddle": "C–H 1.59 Å", "log10_prefactor": 14.7}, {"step": "CoCp(CO)2* → Co(CO)2* + (Cp)*", "note": "Its top isn't a converged saddle, but is held where a learned potential's was.", "rev-vdW-DF2": [-0.07, 1.1, 3.2, 4.6], "r²SCAN+rVV10": [0.06, 1.29, 0.4, 2.6, 4.2], "optB88-vdW": [-0.01, 1.28, 0.5, 2.7, 4.3], "RPBE": [0.21, 1.73, -4.3, -1.2, 0.9], "log10_prefactor": 13.9}, {"step": "CoCp(CO)2* → CoCp(CO)2(g)", "rev-vdW-DF2": [2.57, 2.57, -8.3, -3.6, -0.3], "r²SCAN+rVV10": [2.7, 2.7, -9.7, -4.7, -1.3], "optB88-vdW": [2.45, 2.45, -7.0, -2.5, 0.6], "RPBE": [0.46, 0.46, 13.0, 13.1, 13.1], "log10_prefactor": 19.0}], "(CH3)3CNH2*": [{"step": "(CH3)3CNH2* → (CH3)3CNH2(g)", "rev-vdW-DF2": [1.14, 1.14, 5.8, 7.7, 9.1], "r²SCAN+rVV10": [1.28, 1.28, 4.3, 6.5, 8.0], "optB88-vdW": [1.21, 1.21, 5.0, 7.1, 8.5], "RPBE": [0.12, 0.12, 13.0, 13.1, 13.1], "log10_prefactor": 17.7}, {"step": "(CH3)3CNH2* → CH3C(CH2)(CH3)NH2* + H*", "values": "as above"}], "(Cp)*": [{"step": "(Cp)* → CHCHCHCHCH*", "rev-vdW-DF2": [0.26, 0.79, 4.8, 6.2, 7.1], "r²SCAN+rVV10": [0.16, 0.94, 3.3, 4.9, 6.0], "optB88-vdW": [0.36, 0.86, 4.1, 5.6, 6.6], "RPBE": [0.47, 0.93, 3.3, 4.9, 6.1], "bonds_at_the_saddle": "C–C 2.02 Å", "log10_prefactor": 13.1}, {"step": "(Cp)* → cyclo[CCHCHCHCH]* + H*", "rev-vdW-DF2": [0.62, 1.12, 3.0, 4.9, 6.2], "r²SCAN+rVV10": [0.69, 1.36, 0.4, 2.7, 4.4], "optB88-vdW": [0.66, 1.16, 2.5, 4.5, 5.8], "RPBE": [0.69, 1.21, 2.0, 4.0, 5.5], "bonds_at_the_saddle": "C–H 1.81 Å", "log10_prefactor": 14.7}], "CO*": [{"step": "CO* → CO(g)", "values": "as above"}, {"step": "CO* → C* + O*", "rev-vdW-DF2": [0.54, 2.28, -11.9, -7.7, -4.8], "r²SCAN+rVV10": [0.79, 2.39, -13.0, -8.7, -5.6], "optB88-vdW": [0.55, 2.31, -12.1, -7.9, -5.0], "RPBE": [0.97, 2.62, -15.5, -10.7, -7.3], "bonds_at_the_saddle": "C–O 1.80 Å", "log10_prefactor": 12.4}]}, "the_precursor_alone": {"about": "One dose and purge of the precursor on the clean face at 400 °C, in rev-vdW-DF2's simulation.", "gases_given_off_less_taken_up_per_nm2": {"CO(g)": 6.7, "H2(g)": 6.7, "CoCp(CO)2(g)": -3.4, "C2H2(g)": 0.14, "CpH(g)": 0.016}, "left_on_each_nm2": {"C*": 4.0, "CCHCC*": 3.1}, "one_of_its_routes": "CoCp(CO)2(g) → Co(s) + CCHCC* + 2 CO(g) + 2 H2(g) + C*", "steps": [{"step": "CoCp(CO)2(g) → CoCp(CO)2*", "values": "as above"}, {"step": "CoCp(CO)2* → CoCp(CO)* + CO*", "values": "as above"}, {"step": "CoCp(CO)* → Co(Cp)* + CO*", "values": "as above"}, {"step": "Co(Cp)* → Co* + (Cp)*", "values": "as above"}, {"step": "(Cp)* → CHCHCHCHCH*", "values": "as above"}, {"step": "CHCHCHCHCH* → CHCHCHCHC* + H*", "rev-vdW-DF2": [-0.18, 0.32, 10.5, 11.0, 11.4], "r²SCAN+rVV10": [0.11, 0.69, 6.6, 7.8, 8.6], "optB88-vdW": [-0.21, 0.32, 10.5, 11.0, 11.4], "RPBE": [-0.18, 0.37, 10.0, 10.6, 11.0], "bonds_at_the_saddle": "C–H 1.63 Å", "log10_prefactor": 13.9}, {"step": "CHCHCHCHC* → CHCHCCHC* + H*", "rev-vdW-DF2": [0.07, 0.57, 8.5, 9.3, 9.9], "r²SCAN+rVV10": [0.12, 0.66, 7.5, 8.5, 9.2], "optB88-vdW": [0.15, 0.66, 7.5, 8.5, 9.2], "RPBE": [0.22, 0.74, 6.7, 7.8, 8.6], "bonds_at_the_saddle": "C–H 1.63 Å", "log10_prefactor": 14.3}, {"step": "CHCHCCHC* → CHCCHC* + CH*", "rev-vdW-DF2": [0.11, 1.13, 1.8, 3.9, 5.3], "r²SCAN+rVV10": [0.35, 1.35, -0.5, 1.9, 3.6], "optB88-vdW": [0.16, 1.21, 1.0, 3.2, 4.7], "RPBE": [0.17, 1.21, 0.9, 3.1, 4.7], "bonds_at_the_saddle": "C–C 1.97 Å", "log10_prefactor": 13.8}, {"step": "CHCCHC* → CCHCC* + H*", "rev-vdW-DF2": [0.37, 1.17, 2.4, 4.4, 5.8], "r²SCAN+rVV10": [0.25, 1.31, 0.9, 3.1, 4.7], "optB88-vdW": [0.38, 1.19, 2.2, 4.2, 5.6], "RPBE": [0.41, 1.26, 1.5, 3.6, 5.1], "bonds_at_the_saddle": "C–H 1.69 Å", "log10_prefactor": 14.7}, {"step": "CO* → CO(g)", "times": "2", "values": "as above"}, {"step": "CH* → C* + H*", "rev-vdW-DF2": [0.28, 1.03, 3.3, 5.1, 6.3], "r²SCAN+rVV10": [0.4, 1.22, 1.3, 3.4, 4.9], "optB88-vdW": [0.33, 1.09, 2.7, 4.5, 5.9], "RPBE": [0.44, 1.2, 1.6, 3.6, 5.1], "bonds_at_the_saddle": "C–H 1.66 Å", "log10_prefactor": 14.2}, {"step": "2 H* → H2*, with no saddle by assumption", "times": "2", "note": "Many starts of H2* fell apart as they relaxed on the learned potential PET-MAD, so the simulation lets it split and rejoin with no saddle, beside any path that has one. DFT didn't test that.", "reaction_energy_eV": {"rev-vdW-DF2": 0.81, "r²SCAN+rVV10": 0.94, "optB88-vdW": 0.78, "RPBE": 0.78}}, {"step": "H2* → H2(g)", "times": "2", "rev-vdW-DF2": [0.29, 0.29, 11.6, 12.0, 12.3], "r²SCAN+rVV10": [0.34, 0.34, 11.0, 11.6, 11.9], "optB88-vdW": [0.22, 0.22, 12.4, 12.7, 12.9], "RPBE": [0.02, 0.02, 13.0, 13.1, 13.1], "log10_prefactor": 14.6}, {"step": "Co* → Co(s)", "values": "as above"}]}, "by_thermodynamics": {"about": "Each reactant's most favourable overall reaction by itself or with the film, whatever its rate, among the calculated solids and this network's gases, by rev-vdW-DF2's free energy at 300 °C.", "CoCp(CO)2": {"reaction": "CoCp(CO)2(g) → Co(s) + 19/4 C(s) + CO2(g) + 5/4 CH4(g)", "electronic energy, and free energy at 200, 300 and 400 °C with each gas at 1 bar, in eV": {"rev-vdW-DF2": [-3.09, -3.58, -3.67, -3.76], "r²SCAN+rVV10": [-3.39, -3.88, -3.97, -4.06], "optB88-vdW": [-3.12, -3.61, -3.7, -3.79], "RPBE": [-2.35, -2.84, -2.94, -3.02]}, "agreement": "The functionals agree on the sign at 300 °C, where they differ by up to 1.03 eV, or 29% of its mean size."}, "(CH3)3CNH2": {"reaction": "(CH3)3CNH2(g) → 5/4 C(s) + 1/2 N2(g) + 11/4 CH4(g)", "electronic energy, and free energy at 200, 300 and 400 °C with each gas at 1 bar, in eV": {"rev-vdW-DF2": [-0.53, -2.19, -2.48, -2.77], "r²SCAN+rVV10": [-0.49, -2.15, -2.44, -2.73], "optB88-vdW": [-0.62, -2.29, -2.58, -2.87], "RPBE": [-0.92, -2.58, -2.88, -3.17]}, "agreement": "The functionals agree on the sign at 300 °C, where they differ by up to 0.44 eV, or 17% of its mean size."}}, "decomposition_in_the_gas": {"method": "Single points in Gaussian bases in our DFT code, on PBE0-D3(BJ) structures, for the single steps that a search with the learned potential OrbMol-v2 found likeliest. Saddles have transition-state theory's rates, and bonds that break without one a ceiling, from rejoining at every collision. The rates are for 10 Pa of the vapour in 100 Pa of N2, and are forward ones alone, so less is lost where the products rejoin. Surfaces, chains and routes of several steps aren't counted, and can be far faster. Against 5 measured rates of silanes' and aluminium alkyls' eliminations at high pressure, the rates were off by a mean factor of 18.1 in ωB97M-V, 19.8 in PBE0-D3(BJ) and 86.0 in r²SCAN-D4. As free-energy barriers, in ωB97M-V, 8 differences between them of over 0.2 eV (0.68 on average) were 29% off, and 100% had the right sign. So ωB97M-V missed our pass mark (tenfold, with differences under 50% off and 85% right in sign). No transition metal's rate was checked, nor the slowing at low pressure. These rates aren't in the simulation.", "CoCp(CO)2": {"fastest_at_400_°C": "CoCp(CO)2 → CoCp(CO) + CO", "doubts": ["Some of these results are doubtful; see the notes after them."], "log10 of a ceiling on the calculated channels' forward rate per second at 200, 300 and 400 °C": {"ωB97M-V": [4.1, 5.4, 6.0], "PBE0-D3(BJ)": [2.8, 4.5, 5.5], "r²SCAN-D4": [-2.6, 1.0, 3.4], "ωB97M(2)": [-14.5, -8.8, -4.8], "CCSD(T)": [-1.1, 2.2, 4.2]}, "notes_on_the_results": {"doubts": ["The fastest channel, CoCp(CO)2 → CoCp(CO) + CO, needs a change of spin, so its real rate may be lower by many powers of ten.", "ωB97M-V's energy of CoCp(CO)2 → CoCp(CO) + CO is 66 kJ/mol below CCSD(T)'s 187 (both electronic), so the main value is unsure.", "The energy of CoCp(CO)2 → CoCp(CO) + CO by ωB97M(2) lies 108 kJ/mol outside the other functionals' 121 to 201 (all electronic). Either side may be wrong."]}}, "(CH3)3CNH2": {"fastest_at_400_°C": "(CH3)3CNH2 → CH3C(CH3)NH2 + CH3", "log10 of a ceiling on the calculated channels' forward rate per second at 200, 300 and 400 °C": {"ωB97M-V": [-17.9, -11.6, -7.0], "PBE0-D3(BJ)": [-16.1, -9.9, -5.6], "r²SCAN-D4": [-13.8, -7.9, -3.9], "ωB97M(2)": [-18.6, -12.3, -7.6], "CCSD(T)": [-18.3, -11.8, -7.1]}}}}, "simulated_growth": {"about": "Simulated every 25 °C. Growth is the metal's atoms a nm² in the last cycle, and counts from 0.15. It's unlimited, as in chemical vapour deposition, if it's over 30 or if a dose of the precursor by itself still deposits over a quarter as much after 200 to 1,900 s of it, on the shared steps, which lack any traps or routes that this cycle's add. That deposit may then still be changing, by tenfold or more. What one reactant deposits otherwise is named at about that share, and etching is a net loss of the metal. Such rates assume an endless supply of gas. Self-limited growth needn't be saturated, since the cycle may clear the residues that stop a reactant by itself. A window is where growth is self-limited, the metal's share of the deposit is within 9 at.% of the film's, the precursor doesn't go on depositing with its residues, and no foreign solid is named. One is named only if it's favoured at the end of every dose (in unlimited growth, of the precursor's), among the elements and the incomplete set of compounds, nearly all binary, that were calculated. The face also has to hold over one atom a nm² of each of its foreign elements, even if only in whole ligands, so a solid may be favoured within a window too. Of several, the one that gains most for each of its atoms is named, though another may be more stable. All four functionals put every checked deposition from a halide, a carbonyl or RuO4 too far uphill, by about half of its enthalpy's mean size, so a lack of growth, or etching, may be false even where they agree.", "doubt": "With no Hubbard U, rev-vdW-DF2 forms CoO from its elements with a static energy of -1.58 eV, 32% less in size than r²SCAN+rVV10's -2.33, so it may miss an oxide. The precursor's carbon has no sink in the model's main runs, so any that stays shuts the face, and limits the growth by assumption. A lack of deposition by the precursor alone, or a window's upper end, is therefore no sign that it's stable. In the other limit, if its carbon can also become graphite with no barrier, which may be too easy, the precursor alone first goes on depositing at 225 °C in rev-vdW-DF2. Only bare C atoms and chains become graphite, so any other fragments can jam the face, and delay that by over 100 K. Near or below the simulated amounts of C*, DFT's layers rebuild the face or react, so their saturation is unsure, and a real face may go on reacting.", "rev-vdW-DF2": {"outcomes": {"50 to 650 °C": "no growth of Co, with solid C favoured"}, "°C": [100, 150, 200, 250, 300, 350, 400], "Co in a cycle": [0, 0, 0, 0, 0, 0, 0], "Co from the precursor alone, with no sink for its carbon": [0, 0, 0, 0, 0, 0, 0], "Co from the precursor alone, if its residues can form solids, and its carbon graphite, with no barrier": [0, 0, 0.018, 4.1, 6.5, 16, 150], "C left in broken ligands by its first dose": [9.5, 17, 17, 17, 16, 16, 16], "at_400_°C_where_the_cycles_give_no_growth": {"left_on_each_nm2": {"C*": 6.3, "CCHCC*": 2.4}}}, "r²SCAN+rVV10": {"outcomes": {"50 to 650 °C": "no growth of Co, with solid C favoured"}, "°C": [100, 150, 200, 250, 300, 350, 400], "Co in a cycle": [0, 0, 0, 0, 0, 0, 0], "Co from the precursor alone, with no sink for its carbon": [0, 0, 0, 0, 0, 0, 0], "Co from the precursor alone, if its residues can form solids, and its carbon graphite, with no barrier": [0, 0, 0, 0.029, 6.4, 10, 55], "earlier_cycles_that_did_grow_where_the_last_doesn't,_if_ten_or_more": {"75 °C": 21}, "C left in broken ligands by its first dose": [11, 18, 18, 18, 17, 17, 17], "at_400_°C_where_the_cycles_give_no_growth": {"left_on_each_nm2": {"CCHCC*": 3.6, "C*": 1.8, "C2*": 0.36}, "most_limiting_step": "The face is still slowly filling with C, of which the doses remove less than they bring."}}, "optB88-vdW": {"outcomes": {"50 to 650 °C": "no growth of Co, with solid C favoured"}, "°C": [100, 150, 200, 250, 300, 350, 400], "Co in a cycle": [0, 0, 0, 0, 0, 0, 0], "Co from the precursor alone, with no sink for its carbon": [0, 0, 0, 0, 0, 0, 0], "Co from the precursor alone, if its residues can form solids, and its carbon graphite, with no barrier": [0, 0, 0, 0.14, 4.4, 17, 150], "C left in broken ligands by its first dose": [10, 17, 17, 17, 17, 16, 16], "at_400_°C_where_the_cycles_give_no_growth": {"left_on_each_nm2": {"C*": 4.5, "CCHCC*": 3.0}}}, "RPBE": {"outcomes": {"50 °C": "no growth of Co", "75 to 650 °C": "no growth of Co, with solid C favoured"}, "°C": [100, 150, 200, 250, 300, 350, 400], "Co in a cycle": [0.0097, 0.011, 0.011, 0, 0, 0, 0.02], "Co from the precursor alone, with no sink for its carbon": [0, 0.023, 0.014, 0.015, 0, 0, 0], "Co from the precursor alone, if its residues can form solids, and its carbon graphite, with no barrier": [0, 0.023, 0.014, 0.079, 0.82, 3.6, 32], "still_changing_in_the_last_cycle": "375 to 400 and 625 to 650 °C", "C left in broken ligands by its first dose": [0.02, 1.2, 10, 8.2, 7.4, 8.8, 9.8], "at_400_°C_where_the_cycles_give_no_growth": {"left_on_each_nm2": {"CCHCC*": 3.3, "C*": 2.6, "C2*": 0.22}}}, "rev-vdW-DF2, if every adsorbate crowds every other": {"50 to 650 °C": "no growth of Co, with solid C favoured"}}, "one_simulated_cycle": {"about": "Cycle 100 of rev-vdW-DF2's simulation at 400 °C, on each nm². Only the largest amounts are given.", "doses": [{"dose": "CoCp(CO)2", "gases_given_off_less_taken_up": {}, "left_after_its_purge": {"C*": 6.3, "CCHCC*": 2.4}}, {"dose": "(CH3)3CNH2", "gases_given_off_less_taken_up": {}, "left_after_its_purge": {"C*": 6.3, "CCHCC*": 2.4}}]}, "simulated_window_up_to_400_°C": {"rev-vdW-DF2": "none", "r²SCAN+rVV10": "none", "optB88-vdW": "none", "RPBE": "none", "agreement": "No functional has one.", "rev-vdW-DF2, if every adsorbate crowds every other": "none", "rev-vdW-DF2, if the steps whose tops weren't found have no barrier": "none"}}